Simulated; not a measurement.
{"title": "On amorphous HfF₄, one Hf atom takes 1 acac in exchange for the surface's halide", "sort": "ligand exchange", "process": "A model of a step in thermal atomic layer etching. Materials and reagents are varied systematically, so this pair needn't be a known or workable etch.", "surface": "amorphous HfF₄. The reacting atom is one of the top Hf atoms, chosen for its low coordination. It starts with 6 F as neighbours, of which 2 F are terminal.", "notation": "Each energy is that of its equation's right side less the left, so it's negative where energy is released. What isn't in square brackets is a gas. acac is acetylacetonate.", "series": [{"series": "On fluorides and fluorinated surfaces, a metal atom takes 1 acac in exchange for the surface's halide", "what_changes": "the surface", "here": "amorphous HfF₄"}, {"series": "On surfaces of HfF₄, a metal atom takes 1 acac in exchange for the surface's halide", "what_changes": "the face or the site", "here": "amorphous HfF₄"}, {"series": "On amorphous HfF₄, one Hf atom takes 1 of an anionic ligand in exchange for the surface's halide", "what_changes": "the ligand", "here": "acac"}, {"series": "On amorphous HfF₄, one Hf atom takes one acac after another", "what_changes": "their number", "here": 1}], "method": {"slab": "The slab is the lowest of 16 melts that were quenched within about 25 ps by the learned potential PET-MAD with D3(BJ). Both its sides were relaxed in r²SCAN+rVV10 before its lowest atoms were held. For this record DFT relaxed all but the 41 held atoms of the slab's 105 (Hf₂₁F₈₄), in a periodic cell of 11.80 by 11.80 Å at 90° (1.39 nm²) that is 30 Å high.", "dft": "Plane-wave PAW DFT in our DFT code, with a cutoff of 570 eV (around which the plane waves fade out), the Γ point alone, Gaussian smearing of 0.02 eV and a dipole correction. Each gas is one molecule in a box, at the same cutoff. Structures were converged on r²SCAN+rVV10's own forces, to 0.03 eV/Å unless a doubt says otherwise, by our optimiser, in which a learned potential only chooses the next point. Each energy is then a single point with a search for lower electronic states, magnetic ones included. The values in HSE06-D3(BJ), rev-vdW-DF2, RPBE and ωB97M-V are such single points on r²SCAN+rVV10's structures, and not those methods' own minima or saddles. RPBE has no dispersion term, so can put a state that dispersion binds, as it does a large adsorbed molecule, far too high.", "search": "Each changed surface was searched with the potential PET-MAD-S 1.6, learned from r²SCAN without spin, with D3(BJ) added, in 144 to 480 relaxations from random starts, short hot dynamics, ligands placed anew and hops of anions. Only forms in which every ligand is whole and bonded to the reacting atom, and no other metal atom has moved by over 1.6 Å, were counted. Those counts include a deeper search, from new starts and with more moves of anions, for the surface without its Hf atom and 4 F. Molecules' shapes and spins were searched with the learned potential OrbMol-v2. DFT relaxed the lowest one or few of each, and its own lowest is given. A lower form may exist."}, "known_errors": ["This sort missed our check against the temperatures at which chlorosilanes and TiCl₄ begin to etch fluoride powders, which tests only an order. Over 17 cases, the energy of an atom's whole removal from one flat face in r²SCAN+rVV10 put 28 of 38 like pairs (74%) in the measured order, where the mark was 75% and chance gives 50%. Those cases rest on seven slabs, and no other ligand or sort of surface was tested.", "A search with twice the effort and another seed led DFT to a form of one of the changed surfaces over 0.1 eV lower in 11 of 46 repeated cases (by up to 1.33 eV). Those repeats were made without any deeper search. On halides, slabs with 1.5 to 2.1 times the atoms changed 12 cases' energies by 0.076 eV on average (2.1% of their mean size), and by at most 0.22. VASP, on the same structures and where it found the same total moments, changed 26 cases' energies by 0.035 eV on average (1.3% of their mean size), and by at most 0.18. A finer k-mesh changed 24 cases' energies by 0.007 eV on average (0.2% of their mean size), and by at most 0.08.", "With two or more ligands on the atom, one search alone can miss a far lower form. ", "Molecules and crystals passed our check of the changes between like cases, against measured or tabulated enthalpies, which include the vibrations that these energies lack. r²SCAN+rVV10's mean errors, with their shares of the enthalpies' mean size, were 0.17 eV (5%) for 19 sublimations of halides, 0.10 eV (9%) for 13 gaseous dimers and adducts, 0.31 eV (33%) for 9 gas reactions that each exchange two to four F for Cl (half of it from InF₃ alone) and 0.33 eV (35%) for 4 reactions that form gaseous acetylacetonates. In the first two groups its values mostly lie above the enthalpies. On r²SCAN+rVV10's structures the four shares were 4, 8, 50 and 52% in HSE06-D3(BJ); 11, 10, 39 and 46% in rev-vdW-DF2; 43, 42, 41 and 53% in RPBE; 4, 5, 35 and 24% in ωB97M-V.", "Energies are electronic ones, extrapolated to no smearing, with no zero-point, thermal or entropy terms and no spin–orbit coupling. They hold for this slab and coverage, and the slab's size wasn't varied for this case.", "These are differences between minima. No barrier was calculated, nor any decomposition of the ligands, and each gas is the one written molecule, though some would condense or form larger ones."], "doubts": ["An amorphous surface has many unlike sites, and this is one site of one small model."], "values": [{"quantity": "energy to take up the last ligand from its acid", "definition": "[the starting surface] + Hacac → [the surface with 1 acac on its Hf atom and 1 F fewer] + HF", "eV": {"r²SCAN+rVV10": -0.92, "HSE06-D3(BJ)": -0.99, "rev-vdW-DF2": -0.79, "ωB97M-V": -1.0}}, {"quantity": "energy for the atom to leave with its ligands", "definition": "[the surface with 1 acac on its Hf atom and 1 F fewer] → [the surface without its Hf atom and 4 F] + HfF₃(acac)", "eV": {"r²SCAN+rVV10": 3.62, "HSE06-D3(BJ)": 3.42, "rev-vdW-DF2": 2.84, "ωB97M-V": 3.68}}, {"quantity": "energy for the atom to leave as its plain halide", "definition": "[the starting surface] → [the surface without its Hf atom and 4 F] + HfF₄", "eV": {"r²SCAN+rVV10": 3.0, "HSE06-D3(BJ)": 2.72, "rev-vdW-DF2": 2.23, "ωB97M-V": 3.05}}, {"quantity": "energy of the whole removal from this site", "definition": "[the starting surface] + Hacac → [the surface without its Hf atom and 4 F] + HfF₃(acac) + HF", "eV": {"r²SCAN+rVV10": 2.7, "HSE06-D3(BJ)": 2.43, "rev-vdW-DF2": 2.05, "ωB97M-V": 2.68}}, {"quantity": "energy to take up the last ligand from another reagent", "definition": "[the starting surface] + Sn(acac)₂ → [the surface with 1 acac on its Hf atom and 1 F fewer] + SnF(acac)", "eV": {"r²SCAN+rVV10": -1.15, "HSE06-D3(BJ)": -1.22, "rev-vdW-DF2": -1.05, "ωB97M-V": -1.15}}, {"quantity": "energy of the whole removal from this site by that reagent", "definition": "[the starting surface] + Sn(acac)₂ → [the surface without its Hf atom and 4 F] + HfF₃(acac) + SnF(acac)", "eV": {"r²SCAN+rVV10": 2.47, "HSE06-D3(BJ)": 2.2, "rev-vdW-DF2": 1.79, "ωB97M-V": 2.53}}], "states": {"about": "All of these are r²SCAN+rVV10's, unless a key names another method. An atom's number is its place in the cell, and a bonded neighbour is any atom within about 1.3 times the sum of the covalent radii. A slab's gap and edges are those of the whole thin slab at its k-points, surface states and underside included, so they aren't the material's own. Where a molecule has no bound empty level, its LUMO is a state of its box. The dipole is the whole cell's, and is positive where its positive end is on top. Numbers differ from state to state. Positions are those of the reacting atom, its ligands and their bonded neighbours, or of the atoms around a vacancy, with the vacuum along +z.", "each": [{"state": "the starting surface", "formula": "Hf₂₁F₈₄", "bonded_neighbours_Å": {"Hf101": "F58 1.88, F29 1.88, F81 2.06, F43 2.08, F40 2.08, F64 2.14"}, "bonds_that_tie_it_to_the_surface_Å": {"Hf101": [2.06, 2.08, 2.08, 2.14]}, "bader_charges_e": {"Hf101": 2.89}, "gap_eV": {"r²SCAN+rVV10": 6.51, "HSE06-D3(BJ)": 8.09}, "band_edges_from_the_vacuum_eV": {"r²SCAN+rVV10": {"highest_filled": -10.42, "lowest_empty": -3.9}, "HSE06-D3(BJ)": {"highest_filled": -11.54, "lowest_empty": -3.45}}, "dipole_e_Å": 0.31, "positions_Å": "F29 11.54 6.23 16.30; F40 10.16 8.56 15.70; F43 10.86 7.35 13.63; F58 8.60 5.91 16.45; F64 8.46 6.97 13.86; F81 10.44 4.86 14.20; Hf101 9.96 6.53 15.32"}, {"state": "the surface with 1 acac on its Hf atom and 1 F fewer", "formula": "Hf₂₁C₅H₇O₂F₈₃", "other_starts_relaxed_by_dft_lie_higher_by_eV": [0.0, 0.0, 0.03], "bonded_neighbours_Å": {"Hf100": "F29 1.89, F80 2.12, F43 2.13, F63 2.18, F40 2.19, O111 2.04, O105 2.06"}, "bonds_that_tie_it_to_the_surface_Å": {"Hf100": [2.12, 2.13, 2.18, 2.19]}, "ligands'_bonds_to_metal_atoms_Å": ["acac: O105–Hf100 2.06, O111–Hf100 2.04"], "rise_from_its_starting_place_Å": 0.1, "bader_charges_e": {"Hf100": 2.86, "O105": -1.24, "O111": -1.24, "sum over the ligands": -0.55}, "gap_eV": {"r²SCAN+rVV10": 3.74, "HSE06-D3(BJ)": 4.58}, "band_edges_from_the_vacuum_eV": {"r²SCAN+rVV10": {"highest_filled": -6.84, "lowest_empty": -3.1}, "HSE06-D3(BJ)": {"highest_filled": -7.34, "lowest_empty": -2.75}}, "dipole_e_Å": 1.11, "positions_Å": "F29 11.58 6.50 16.29; F40 10.15 8.62 15.66; F43 10.86 7.31 13.71; F63 8.36 6.82 13.92; F80 10.48 4.92 14.07; Hf100 9.91 6.46 15.41; O105 9.61 4.65 16.36; C106 9.07 4.28 17.46; C107 9.52 2.97 18.00; C108 8.15 5.08 18.14; C109 7.81 6.36 17.70; C110 6.72 7.12 18.35; O111 8.42 6.94 16.72; H112 9.64 2.26 17.18; H113 8.83 2.57 18.74; H114 10.50 3.11 18.45; H115 7.65 4.68 19.01; H116 5.85 7.14 17.68; H117 7.02 8.16 18.49; H118 6.41 6.67 19.29"}, {"state": "Hacac", "formula": "C₅H₈O₂", "bonded_neighbours_Å": {"H1": "O8 1.03"}, "bader_charges_e": {"H1": 0.65, "O8": -1.2}}, {"state": "HF", "formula": "HF", "bonded_neighbours_Å": {"H1": "F2 0.92"}, "bader_charges_e": {"H1": 0.72, "F2": -0.72}}, {"state": "the surface without its Hf atom and 4 F", "formula": "Hf₂₀F₈₀", "other_starts_relaxed_by_dft_lie_higher_by_eV": [0.06, 0.06, 0.12, 0.28], "bonded_neighbours_Å": {"F39": "Hf86 2.06, Hf93 2.19", "F60": "Hf91 1.89", "Hf86": "F40 1.87, F39 2.06, F75 2.07, F38 2.09, F29 2.10, F41 2.11, F4 2.19", "Hf85": "F17 2.03, F23 2.03, F69 2.04, F49 2.05, F10 2.07, F77 2.08, F63 2.14", "Hf91": "F60 1.89, F30 1.95, F72 2.06, F28 2.10, F66 2.12, F59 2.15, F26 2.18", "F54": "Hf88 1.89", "F77": "Hf85 2.08, Hf99 2.17", "Hf88": "F34 1.89, F54 1.89, F79 2.11, F19 2.13, F64 2.19, F72 2.19, F8 2.30"}, "gap_eV": {"r²SCAN+rVV10": 6.17, "HSE06-D3(BJ)": 7.77}, "dipole_e_Å": 0.2, "positions_Å": "F39 10.83 -3.71 14.05; F54 17.35 -6.09 15.37; F60 8.37 -4.95 13.74; F77 12.93 -8.37 13.70; Hf85 11.38 -7.84 12.42; Hf86 11.46 -1.85 14.67; Hf88 15.67 -5.58 14.66; Hf91 7.07 -4.49 12.45"}, {"state": "HfF₃(acac)", "formula": "HfC₅H₇O₂F₃", "bonded_neighbours_Å": {"Hf1": "F2 1.90, F3 1.90, F4 1.91, O5 2.08, O11 2.13"}, "bader_charges_e": {"Hf1": 2.79, "F4": -0.72, "O5": -1.26, "O11": -1.26}, "homo_lumo_gap_eV": {"r²SCAN+rVV10": 3.88, "HSE06-D3(BJ)": 4.7}, "positions_Å": "Hf1 11.36 8.15 9.77; F2 11.71 8.98 11.44; F3 11.84 6.32 9.69; F4 12.80 8.89 8.75; O5 10.11 9.02 8.35; C6 8.85 9.11 8.13; C7 8.46 9.88 6.92; C8 7.89 8.52 8.95; C9 8.22 7.79 10.10; C10 7.16 7.18 10.95; O11 9.42 7.60 10.47; H12 7.38 9.93 6.78; H13 8.92 9.43 6.04; H14 8.86 10.89 7.00; H15 6.85 8.64 8.69; H16 7.24 7.60 11.96; H17 7.35 6.11 11.04; H18 6.16 7.35 10.56"}, {"state": "HfF₄", "formula": "HfF₄", "bonded_neighbours_Å": {"Hf1": "F5 1.89, F2 1.89, F4 1.89, F3 1.89"}, "bader_charges_e": {"Hf1": 2.78, "F5": -0.69}}, {"state": "Sn(acac)₂", "formula": "SnC₁₀H₁₄O₄", "bonded_neighbours_Å": {"Sn1": "O8 2.15, O22 2.15, O2 2.26, O16 2.26"}, "bader_charges_e": {"Sn1": 1.45, "O22": -1.25}}, {"state": "SnF(acac)", "formula": "SnC₅H₇O₂F", "bonded_neighbours_Å": {"Sn1": "F2 1.96, O9 2.13, O3 2.13"}, "bader_charges_e": {"Sn1": 1.44, "O9": -1.25}}]}, "run_times": ["r²SCAN+rVV10 relaxation in our DFT code, with the learned potential PET-MAD choosing the steps, 15 runs (100 to 118 atoms): 50 to 333 s each on 16 vCPUs (AMD EPYC, Intel Xeon).", "r²SCAN+rVV10 single point in our DFT code, with a search for lower electronic states, 15 runs (100 to 118 atoms): 89 to 973 s each on 16 vCPUs (AMD EPYC, Intel Xeon).", "search for low forms with the learned potential PET-MAD and D3(BJ), 5 runs (100 to 118 atoms): 1,442 to 3,853 s each on 16 vCPUs (AMD EPYC, Intel Xeon).", "search for low forms with the learned potential PET-MAD and D3(BJ) (105 atoms): 1,984 s on 32 vCPUs (AMD EPYC).", "rev-vdW-DF2 single point in our DFT code, with a search for lower electronic states, 4 runs (100 to 118 atoms): 50 to 147 s each on 16 vCPUs (AMD EPYC, AMD EPYC 9755, Intel Xeon).", "RPBE single point in our DFT code, with a search for lower electronic states, 4 runs (100 to 118 atoms): 32 to 88 s each on 16 vCPUs (AMD EPYC, Intel Xeon).", "HSE06-D3(BJ) single point in our DFT code, with a search for lower electronic states (105 atoms): 20 s on one H200.", "ωB97M-V single point in our DFT code, with a search for lower electronic states (105 atoms): 47 s on one H200.", "HSE06-D3(BJ) single point in our DFT code, with a search for lower electronic states, 3 runs (100 to 118 atoms): 629 to 877 s each on 16 vCPUs (AMD EPYC, Intel Xeon).", "ωB97M-V single point in our DFT code, with a search for lower electronic states, 3 runs (100 to 118 atoms): 3,264 to 3,732 s each on 16 vCPUs (Intel Xeon).", "search for a molecule's low forms with the learned potential OrbMol-v2, 6 runs (2 to 29 atoms): 16 to 932 s each on 8 vCPUs (AMD EPYC, Intel Xeon).", "r²SCAN+rVV10 relaxation of a molecule in our DFT code, with the learned potential OrbMol-v2 choosing the steps, 6 runs (2 to 29 atoms): 12 to 823 s each on 16 vCPUs (AMD EPYC).", "r²SCAN+rVV10 single point of a molecule in our DFT code, with a search for lower electronic states, 4 runs (2 to 16 atoms): 32 to 57 s each on 8 vCPUs (AMD EPYC).", "rev-vdW-DF2 single point of a molecule in our DFT code, with a search for lower electronic states, 4 runs (2 to 16 atoms): 18 to 34 s each on 8 vCPUs (AMD EPYC).", "RPBE single point of a molecule in our DFT code, with a search for lower electronic states, 4 runs (2 to 16 atoms): 9 to 20 s each on 8 vCPUs (AMD EPYC).", "HSE06-D3(BJ) single point of a molecule in our DFT code, with a search for lower electronic states, 5 runs (5 to 29 atoms): 11 to 19 s each on one H200.", "ωB97M-V single point of a molecule in our DFT code, with a search for lower electronic states, 4 runs (15 to 29 atoms): 21 to 31 s each on one H200.", "HSE06-D3(BJ) single point of a molecule in our DFT code, with a search for lower electronic states (2 atoms): 19 s on 8 vCPUs (AMD EPYC).", "ωB97M-V single point of a molecule in our DFT code, with a search for lower electronic states (2 atoms): 66 s on 8 vCPUs (AMD EPYC).", "r²SCAN+rVV10 single point of a molecule in our DFT code, with a search for lower electronic states, 2 runs (18 to 29 atoms): 47 to 53 s each on 16 vCPUs (AMD EPYC).", "rev-vdW-DF2 single point of a molecule in our DFT code, with a search for lower electronic states, 2 runs (18 to 29 atoms): 28 to 32 s each on 16 vCPUs (AMD EPYC).", "RPBE single point of a molecule in our DFT code, with a search for lower electronic states, 2 runs (18 to 29 atoms): 17 to 19 s each on 16 vCPUs (AMD EPYC).", "ωB97M-V single point of a molecule in our DFT code, with a search for lower electronic states (5 atoms): 17 s on one H100."]}